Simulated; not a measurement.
{"formula": "SrCu4Zn4", "space_group": "I4/m", "property": "electric field gradients and quadrupole couplings", "method": {"name": "r²SCAN", "program": "dft", "known_error": "In our tests on 74 crystals, 83 quadrupole couplings of various elements lay typically 10% from the measured ones, and within 25% four times in five, though small ones can be far off."}, "notes": ["The gradients are for atoms at rest. Vzz is the tensor's principal value of largest size. A coupling is the size of eQVzz/h, for the isotope's tabulated quadrupole moment Q (Stone, IAEA, INDC(NDS)-0833, 2021)."], "caution": "Some of these results are doubtful; see the notes after them.", "values": {"sites": {"Sr": {"Vzz_1e21_V_per_m2": 5.49, "asymmetry": 0.0, "isotope": "87Sr", "quadrupole_coupling_size_MHz": 40.5, "highest_NQR_line_MHz": 6.74}, "Cu": {"Vzz_1e21_V_per_m2": 2.46, "asymmetry": 0.33, "Vzz_axis": "at right angles to c", "isotope": "63Cu", "quadrupole_coupling_size_MHz": 13.1, "highest_NQR_line_MHz": 6.65}, "Zn": {"Vzz_1e21_V_per_m2": 8.32, "asymmetry": 0.08, "isotope": "67Zn", "quadrupole_coupling_size_MHz": 24.5, "highest_NQR_line_MHz": 7.35}}}, "structure": {"cell": {"a": 8.382, "c": 4.291}, "sites": [["Sr", "2a", 0, 0, 0], ["Cu", "8h", 0.1012, 0.4016, 0], ["Zn", "8h", 0.2161, 0.6718, 0]], "relaxed_in": "r²SCAN", "starting_structure": "a calculated one from the Alexandria database"}, "ground_state": {"method": "r²SCAN", "program": "dft", "energy_above_hull_meV_per_atom": 36, "magnetic_order": "none"}, "notes_on_the_results": {"notes": ["By Löwdin's projections, Cu's d orbitals hold 9.81 electrons, and dxy + dx²−y² − (dxz + dyz)/2 − dz² is −0.01, with z along the axis of Vzz. These counts move charge from anions to cations, so they compare only between sites with like neighbours, and to about 0.03 electron. A positive imbalance makes Vzz more positive, but uneven p orbitals, which aren't counted, often outweigh it.", "At Sr and Zn, a coarser mesh of k-points may change the gradient by up to a quarter, or by 0.04 × 10²¹ V/m² where it is small."]}, "run_times": {"this_property": ["r²SCAN single point with electric field gradients, 2 runs (9 atoms): 13 s (1,215 k-points) and 29 s (2,880 k-points) on 16 vCPUs (AMD EPYC).", "r²SCAN single point (9 atoms, 648 k-points): 45 s on 4 vCPUs (AMD EPYC).", "Together these used 14 vCPU-minutes."]}}